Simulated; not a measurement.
{"formula": "CeRu4P12", "space_group": "Im-3", "property": "the gap and the moments in a hybrid functional", "method": {"name": "a hybrid functional, starting from the crystal as relaxed in r²SCAN", "program": "dft", "settings": {"hybrid": "r2SCAN0"}, "run_in": "r²SCAN0", "as_run": ["The DFT code calculated the crystal as relaxed in r²SCAN, with no atom moved and in its magnetic order, in r²SCAN0, which has 25% exact exchange at every range, with the rest of exchange and correlation from r²SCAN."], "in_general": "Bands and any moments are made self-consistent in the hybrid from the ground state's magnetic order, with atoms held and without spin–orbit coupling. The less a crystal screens, the more exact exchange it needs. In our tests against 125 nonmagnetic solids' measured gaps, HSE06 was mostly nearer where PBE0 gave under 5 eV, which averaged 0.5 too wide. PBE0 was nearer above. Beyond 6.5 eV both fell short. The DFT code gives the levels and the moments, and our own scripts find the band edges among them."}, "notes": ["The DFT code calculated the crystal as relaxed in r²SCAN, with no atom moved and in its magnetic order, in r²SCAN0, which has 25% exact exchange at every range, with the rest of exchange and correlation from r²SCAN."], "values": {"band_gap_by_r²SCAN0_in_eV": 0.76}, "structure": {"cell": {"a": 8.065}, "sites": [["Ce", "2a", 0, 0, 0], ["Ru", "8c", 0.25, 0.25, 0.25], ["P", "24g", 0, 0.1436, 0.3567]], "relaxed_in": "r²SCAN", "starting_structure": "a calculated one from the Materials Project"}, "notes_on_the_results": {"notes": ["Band gap (r²SCAN0): 0.76 eV, indirect. The least direct gap is 0.83 eV. That is in the zone of the magnetic cell, which is twice as large as the crystal's primitive cell and folds its bands. r²SCAN's own gap is 0.41 eV, and its least direct gap is 0.51 eV.", "Moments in r²SCAN0: Ce 0.96 (0.69 before) μB, with a net moment of 0.00 μB per formula unit."]}, "run_times": {"this_calculation": ["r²SCAN0 single point (34 atoms, 3×3×3 k-mesh, spin-polarised): 9.8 min on 16 vCPUs (AMD EPYC).", "r²SCAN0 single point (34 atoms, 3×3×3 k-mesh, spin-polarised): 73 s on 32 vCPUs (AMD EPYC).", "r²SCAN0 single point with band energies, 2 runs (34 atoms, 3×3×3 k-mesh, bands at 4 k-points, spin-polarised): 3.0 to 7.3 min each on 32 vCPUs (AMD EPYC).", "PBEsol+U single point, 2 runs (34 atoms, 2×2×2 k-mesh, spin-polarised): 33 to 52 s each on 4 vCPUs (AMD EPYC).", "PBEsol+U search for the lowest filling of the orbitals (34 atoms, 2×2×2 k-mesh, spin-polarised, light settings): 61 s on 4 vCPUs (AMD EPYC).", "Together these used 8.9 vCPU-hours."]}}